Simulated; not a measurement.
{"formula": "Ti3Cu3Ga2", "space_group": "Pmmm", "property": "electric field gradients and quadrupole couplings", "method": {"name": "r²SCAN", "program": "dft", "known_error": "In our tests on 74 crystals, none a known magnet or with a U, 83 quadrupole couplings lay typically 10% from the measured ones, but small ones can be far off, and in four salts with nearly degenerate d orbitals Fe's Mössbauer splittings were mostly 1.6 to 3 times too large."}, "notes": ["The gradients are for atoms at rest. Vzz is the tensor's principal value of largest size. A coupling is the size of eQVzz/h, for the isotope's tabulated quadrupole moment Q (Stone, IAEA, INDC(NDS)-0833, 2021). A site's number counts its element's sites in the structure's order.", "The gradients are those of the magnetic state, whose order, uneven filling of the orbitals or slight distortion can give a site a gradient or an asymmetry that the structure's symmetry forbids. Where it makes a site's atoms differ, the largest is given. An NQR line leaves out the hyperfine field of that order, which would split it.", "The remaining notes are on the crystal's structure and ground state.", "r²SCAN can give a metal moments that are too large, or that the real one lacks, and can choose the wrong order."], "caution": "Some of these results are doubtful; see the notes after them.", "structure": {"cell": {"a": 3.97, "b": 4.034, "c": 7.123}, "sites": [["Ti", "1a", 0, 0, 0], ["Ti", "1c", 0, 0, 0.5], ["Ti", "1f", 0.5, 0.5, 0], ["Cu", "1h", 0.5, 0.5, 0.5], ["Cu", "2r", 0, 0.5, 0.2649], ["Ga", "2s", 0.5, 0, 0.2622]], "relaxed_in": "r²SCAN", "starting_structure": "a calculated one from the Alexandria database"}, "values": {"sites": {"Ti1": {"Vzz_1e21_V_per_m2": -0.88, "asymmetry": 0.71, "isotope": "49Ti", "quadrupole_coupling_size_MHz": 5.28, "highest_NQR_line_MHz": 1.07}, "Ti2": {"Vzz_1e21_V_per_m2": -0.36, "asymmetry": 0.42, "isotope": "49Ti", "quadrupole_coupling_size_MHz": 2.15, "highest_NQR_line_MHz": 0.453}, "Ti3": {"Vzz_1e21_V_per_m2": 3.78, "asymmetry": 0.59, "isotope": "49Ti", "quadrupole_coupling_size_MHz": 22.6, "highest_NQR_line_MHz": 4.67}, "Cu1": {"Vzz_1e21_V_per_m2": 3.56, "asymmetry": 0.92, "Vzz_axis": "along c", "isotope": "63Cu", "quadrupole_coupling_size_MHz": 18.9, "highest_NQR_line_MHz": 10.7}, "Cu2": {"Vzz_1e21_V_per_m2": 1.11, "asymmetry": 0.69, "Vzz_axis": "along a", "isotope": "63Cu", "quadrupole_coupling_size_MHz": 5.92, "highest_NQR_line_MHz": 3.19}, "Ga": {"Vzz_1e21_V_per_m2": 5.0, "asymmetry": 0.12, "isotope": "69Ga", "quadrupole_coupling_size_MHz": 20.7, "highest_NQR_line_MHz": 10.4}}}, "ground_state": {"method": "r²SCAN", "program": "dft", "energy_above_hull_meV_per_atom": 80, "magnetic_order": "ferromagnetic", "kind_of_order_is_decided_in_this_method": false}, "notes_on_the_results": {"notes": ["By Löwdin's projections, Cu1's d orbitals hold 9.70 electrons, and dxy + dx²−y² − (dxz + dyz)/2 − dz² is −0.01, with z along the axis of Vzz; Cu2's d orbitals hold 9.65 electrons, and dxy + dx²−y² − (dxz + dyz)/2 − dz² is −0.02, with z along the axis of Vzz. These counts move charge from anions to cations, so they compare only between sites with like neighbours, and to about 0.03 electron. A positive imbalance makes Vzz more positive, but uneven p orbitals, which aren't counted, often outweigh it.", "At Ti1, Ti2, Ti3 and Ga, a coarser mesh of k-points may change the gradient by up to a quarter, or by 0.04 × 10²¹ V/m² where it is small.", "Where the asymmetry is near 1, Vzz's sign and axis say little.", "The remaining notes are on the crystal's structure and ground state.", "The magnetic order is undecided, since the lowest states are too close to rank with confidence."]}, "run_times": {"this_property": ["r²SCAN single point with electric field gradients, 2 runs (8 atoms, spin-polarised): 42 s (1,536 k-points) and 3.0 min (3,360 k-points) on 16 vCPUs.", "r²SCAN single point (8 atoms, 960 k-points, spin-polarised): 51 s on 16 vCPUs (AMD EPYC).", "Together these used 73 vCPU-minutes."]}}